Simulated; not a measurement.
{"formula": "Zr3Co2Ga4", "space_group": "C2/m", "property": "orbital make-up of the electronic states", "method": {"name": "r²SCAN, with Löwdin's projections of the states", "program": "our DFT code", "known_error": "In our tests on 61 crystals, our DFT code and VASP agreed within 0.05 eV on a centre and 1 point on a share nine times in ten, but another choice of orbitals often changes a share by 10 to 60% of itself, and typically moves a centre by 0.1 eV, or by 0.3 for an early metal's d and 0.7 for a metal's p."}, "notes": ["Our DFT code projects the states on free atoms' orbitals, made orthogonal by Löwdin's method, and our own script averages over energy, so counts and shares are approximate.", "A shell's centre is the mean energy of the middle 80% of its filled states, over all its element's atoms, and its marks are the means around their 10% and 90% points. Its count includes its share of the bonds, so a formally empty shell has one too.", "Energies are from the Fermi level, and states are counted down to −12 eV, or −17 for Zr 4d, Ga 4s and Ga 4p. A shell may have gaps between its marks, so its centre is a mean and needn't be a level. Weight in a distant band can pull a mark far out, and the centre too.", "Densities of states are of both spins, and are converged to about 5%, except beside narrow peaks and in dips. Those at the Fermi level are averaged over about 0.1 eV, so beside a steep edge they take in its tail.", "The rest of the states lies in shells that aren't named, such as most elements' outer s, or in no orbital, as between the atoms. Most metals' empty p shells aren't projected on, so their neighbours' counts and shares take in part of that weight.", "The remaining notes are on the crystal's structure and ground state.", "r²SCAN puts the magnetic metals Cr, Fe and Co too low in energy beside many of their compounds, so one that has been made can seem unstable, most of all where that element is among its competing phases.", "r²SCAN can give a metal moments that are too large, or that the real one lacks, and can choose the wrong order."], "caution": "The crystal's structure or ground state is in some doubt; see the notes after the results.", "structure": {"cell": {"a": 9.987, "b": 4.1, "c": 7.852, "beta": 110.27}, "sites": [["Zr", "2a", 0, 0, 0], ["Zr", "4i", 0.3593, 0, 0.3174], ["Co", "4i", 0.3174, 0, 0.642], ["Ga", "4i", 0.0795, 0, 0.3952], ["Ga", "4i", 0.2878, 0, 0.9314]], "relaxed_in": "r²SCAN", "starting_structure": "a calculated one from the Alexandria database"}, "values": {"filled_shells": {"Zr 4d": {"electrons_per_atom": 3.1, "centre_eV": -1.94, "lower_mark_eV": -5.8, "upper_mark_eV": -0.3}, "Co 3d": {"electrons_per_atom": 7.8, "centre_eV": -2.18, "lower_mark_eV": -3.6, "upper_mark_eV": -0.8}, "Ga 4s": {"electrons_per_atom": 1.1, "centre_eV": -6.86, "lower_mark_eV": -8.9, "upper_mark_eV": -3.0}, "Ga 4p": {"electrons_per_atom": 2.4, "centre_eV": -2.7, "lower_mark_eV": -6.4, "upper_mark_eV": -0.7}}, "states_at_the_fermi_level_per_eV_per_atom": 0.44, "mean_states_per_eV_per_atom_in_ranges_from_the_fermi_level": {"−1.5 to 0 eV": 0.91, "−0.3 to 0 eV": 0.57, "0 to 0.3 eV": 0.44, "0 to 1.5 eV": 0.48}, "shares_at_the_fermi_level_percent": {"Zr 4d": 50, "Co 3d": 28, "Ga 4p": 17, "Ga 4s": 1, "the rest": 4}, "states_at_the_fermi_level_per_eV_per_atom_of_its_element": {"Zr 4d": 0.67, "Co 3d": 0.56, "Ga 4s": 0.011, "Ga 4p": 0.16}}, "ground_state": {"method": "r²SCAN", "program": "our DFT code", "energy_above_hull_meV_per_atom": 35, "magnetic_order": "antiferromagnetic"}, "notes_on_the_results": {"notes": ["Within 1.5 eV of the Fermi level the density of states, per eV and atom and averaged over about 0.1 eV, is highest (1.33) at −1.35 eV. Within 1.5 eV of the Fermi level it is lowest (0.34) at +0.50 eV.", "The remaining notes are on the crystal's structure and ground state.", "The crystal lies 35 meV per atom above another structure of this formula, one built by analogy with a form of Tm₃Co₂In₄, in space group P-6."]}, "run_times": {"this_property": ["Our DFT code, r²SCAN single point with density of states (18 atoms, 175 k-points, 1,053-point k-mesh for the density of states, spin-polarised): 4.2 min on 16 vCPUs (Intel Xeon)."]}}